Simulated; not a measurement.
{"formula": "La3AuO6", "space_group": "P2/m", "property": "Bader charges", "method": {"name": "r²SCAN, with Bader's analysis of the density", "program": "our DFT code", "known_error": "In our tests on over 100 crystals, our DFT code's and VASP's mean charges of an element differed by 0.01 e in the median, and by about 0.3 e at most, in perchlorates, where our DFT code's match a calculation with all the electrons."}, "notes": ["Sites are numbered by element in the order of the structure's list, and are given only where an element's atoms differ by 0.05 e or more.", "A Bader charge is not an oxidation state: in a salt it's usually smaller, and in an alloy it also counts how the atoms share the space.", "Our own script averages the atoms' charges, and gives any maximum of the density on a bond between two like atoms of a non-metal or metalloid to those atoms.", "The values leave out spin–orbit coupling.", "The remaining notes are on the crystal's structure and ground state.", "In our tests on compounds of Rh, Ir, Pd, Pt or Au with oxygen or a halogen, the gap in r²SCAN was typically 30 to 50% narrower than HSE06's, which may itself be too wide."], "structure": {"cell": {"a": 3.993, "b": 5.75, "c": 6.978, "beta": 104.17}, "sites": [["La", "1a", 0, 0, 0], ["La", "2n", 0.3859, 0.5, 0.726], ["Au", "1c", 0, 0, 0.5], ["O", "2j", 0.5, 0.2536, 0], ["O", "4o", 0.1378, 0.2494, 0.3335]], "relaxed_in": "r²SCAN", "starting_structure": "a calculated one, made by putting other elements into a structure from the Materials Project or the Crystallography Open Database and relaxing it with the learned potential PET-OMat"}, "values": {"mean_charges_e": {"La": 2.13, "Au": 1.07, "O": -1.24}, "charges_of_unlike_sites_e": {"La1": 2.17, "La2": 2.11, "O1": -1.36, "O2": -1.19}, "mean_basin_volumes_Å3": {"La": 18.3, "Au": 18.8, "O": 13.6}}, "ground_state": {"method": "r²SCAN", "program": "our DFT code", "energy_above_hull_meV_per_atom": 0, "magnetic_order": "none"}, "notes_on_the_results": {"notes": ["The remaining notes are on the crystal's structure and ground state.", "The crystal's relaxation began in space group P-1 with 10 atoms in the primitive cell, and ended within 0.03 Å of the higher symmetry of space group P2/m."]}, "run_times": {"this_property": ["Our DFT code, r²SCAN single point with Bader charges (10 atoms, 256 k-points): 11 s on 16 vCPUs (AMD EPYC)."]}}